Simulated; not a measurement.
{"material": "amorphous SiO₂/largely crystalline HfO₂ with an oxide layer of 75% Ba and 25% Rb", "family": "dipole layers between amorphous silica and largely crystalline hafnia", "design": {"dopant": "Ba", "codopant": "Rb", "share": 25}, "added_cations_1e14_per_cm2": {"Ba": 5.44, "Rb": 1.81}, "method": "Learned potentials made this structure. NEP89 quenched the two films, and PET-MAD relaxed them, and then, with every mass set to 25 u, melted the middle of the stack at 5000 K, held it at 3200 K for 4.5 ps, cooled it to 1400 K in 9 ps and then to 100 K, and relaxed it. r²SCAN at 500 eV (PAW, Γ point, dipole correction) then relaxed it for up to 12 steps, towards 0.12 eV/Å. Atoms tagged 0 stayed where the potentials put them, and those tagged 2 moved as one body. The undoped stacks' and crystalline oxides' values were calculated beforehand in the DFT code, with the same PAW files. A threshold shift is the vacuum step of a blank, which is the same stack with a layer of HfO₂, less this stack's.", "check_against_measurements": "This method missed its check: for six elements, differences between mean shifts were 0.32 V off, where 0.25 was allowed and predicting no change gives 0.44. That supports a large change's direction, and not its size. The other quantities are unchecked. No measured shift was compared for Ba. No measured shift was compared for Rb.", "limits": "There is no silicon channel, gate metal or fixed charge, and the layer was put at the interface by hand. The potentials have no explicit long-range electrostatics. PET-MAD's energies favour large dipoles more than r²SCAN's do, so it probably exaggerates differences between layers. The slab's free faces can set its gap. The melt's height is fixed by an assumed volume for each oxide, which the added thickness mostly repeats.", "note": "This is one small glass. Its step scatters from glass to glass by 0.6 to 1.2 V, depending on the layer, so only the mean of many is a prediction. A state's shares are as the DFT code divides it among the atoms, and another division would give other shares.", "zero_of_the_shifts": "The blank only adds HfO₂ to HfO₂, which should shift nothing, yet its vacuum step lies 0.26 ± 0.05 V from that of the stack with no layer, for an unknown cause. So the zero of these shifts is unsure by about that much, and those from the blank were mostly more negative than the measured ones.", "threshold_shift_of_all_cells_V": {"mean": -1.419, "standard_error": 0.091, "cells": 123, "mean_from_the_stack_with_no_layer": -1.155}, "r2SCAN": {"vacuum_step_hafnia_less_silica_eV": 0.091, "slab_gap_eV": 3.667, "highest_filled_state_shares": {"O": 0.93, "Si": 0.0, "Hf": 0.02, "Ba": 0.05, "Rb": 0.0}, "lowest_empty_state_shares": {"O": 0.67, "Si": 0.24, "Hf": 0.01, "Ba": 0.06, "Rb": 0.02}, "threshold_shift_V": -1.616, "largest_force_left_eV_per_angstrom": 0.108, "dopants": {"Ba": {"effective_coordination_number": 5.24, "oxygen_bond_angstrom": 2.693, "share_of_its_oxygens_on_Si": 0.44, "share_of_its_oxygens_on_Hf": 0.56}, "Rb": {"effective_coordination_number": 6.71, "oxygen_bond_angstrom": 2.902, "share_of_its_oxygens_on_Si": 0.81, "share_of_its_oxygens_on_Hf": 0.19}}, "Si_O_Si_bridges": 46, "oxygens_on_one_Si": 5, "O_O_bonds": 0}, "structure_from_the_learned_potentials": {"cell_angstrom": [10.5, 10.5, 30.0], "elements": "O Si Si O O O Si O O O O Si O Si Si O Si Si O O O Si Si O O O O O O O O O Si O O O Si Si O O O Si O O O O Si O Si O Si O O O O Si O O Si Si O O Si Si O O Si O Si O O O Hf O O Hf O O Hf O O O Hf Hf Hf O O Hf O O Hf O O Hf O O O Hf O O O O O O Hf Hf O O O O O O O O O O O Hf Hf O O O O O O Hf Hf O O Hf O O Hf Hf Hf O O O O Hf O Hf Hf Hf Ba O O Ba Ba O O Ba Ba O O Rb O Rb Ba", "tags": "110111100111101011111011101101111001010000000011000001100111110010010000122122112221122122111222111111122111211212221221112122122211222221111221111111111111111", "positions_angstrom": [[1.5, 2.429, 9.677], [1.515, 7.813, 9.538], [0.545, 3.571, 9.049], [1.916, 0.423, 11.458], [0.037, 4.578, 10.227], [1.086, 2.708, 12.252], [5.215, 2.48, 11.957], [4.433, 6.752, 5.462], [5.133, 9.379, 5.958], [8.495, 9.71, 11.024], [4.838, 5.533, 9.712], [9.826, 5.9, 10.97], [8.421, 0.373, 13.645], [8.955, 9.348, 7.098], [5.257, 10.088, 12.262], [5.259, 4.156, 5.518], [0.061, 7.622, 13.43], [8.241, 9.644, 12.697], [1.255, 8.745, 12.977], [5.24, 2.12, 10.337], [8.632, 5.093, 12.02], [8.358, 6.497, 8.352], [2.3, 9.458, 11.985], [6.494, 3.337, 12.471], [6.025, 5.914, 12.305], [4.256, 7.725, 7.899], [8.578, 6.403, 9.939], [0.208, 6.374, 12.353], [6.817, 6.023, 8.276], [3.77, 3.189, 12.204], [9.064, 8.296, 13.152], [6.539, 9.228, 12.816], [5.882, 0.818, 9.592], [9.848, 2.943, 8.074], [9.446, 10.3, 8.312], [3.836, 9.352, 12.616], [4.066, 5.213, 5.896], [2.43, 2.909, 13.243], [5.896, 3.523, 7.928], [5.955, 1.586, 6.002], [10.474, 4.151, 5.785], [6.244, 3.152, 6.382], [1.408, 8.662, 8.135], [2.59, 8.597, 5.894], [10.284, 9.016, 6.173], [8.441, 7.936, 7.672], [7.045, 4.775, 11.82], [9.988, 1.209, 10.591], [6.064, 0.06, 6.616], [7.864, 3.404, 6.196], [1.165, 8.214, 6.602], [2.559, 4.74, 5.448], [1.379, 4.453, 7.951], [7.487, 1.034, 9.524], [5.3, 1.093, 12.816], [1.242, 4.994, 6.4], [0.971, 6.608, 6.431], [2.487, 6.48, 9.447], [0.987, 1.666, 11.025], [8.899, 0.281, 9.83], [5.399, 10.148, 10.633], [6.974, 4.27, 10.238], [9.262, 3.897, 6.86], [3.867, 6.323, 8.689], [2.437, 8.606, 10.616], [5.434, 0.229, 8.116], [4.122, 8.143, 6.301], [0.169, 7.258, 10.098], [6.134, 4.733, 8.989], [9.126, 5.378, 7.502], [7.634, 10.082, 6.459], [3.843, 5.244, 7.495], [1.964, 10.25, 20.135], [5.606, 7.734, 22.735], [5.605, 10.457, 22.542], [9.168, 10.274, 20.481], [9.106, 7.733, 22.734], [7.358, 5.247, 24.497], [7.247, 7.526, 18.776], [0.29, 1.18, 20.859], [9.108, 10.457, 22.542], [0.355, 2.806, 24.547], [9.106, 3.954, 24.123], [7.4, 2.123, 19.19], [4.03, 2.42, 19.346], [3.855, 5.248, 24.497], [9.104, 2.483, 22.734], [3.766, 8.224, 17.771], [3.855, 8.056, 24.549], [7.356, 2.806, 24.552], [9.318, 5.332, 20.337], [0.695, 4.318, 19.732], [5.414, 8.433, 18.938], [9.107, 9.203, 24.125], [0.356, 8.056, 24.548], [0.357, 10.498, 24.499], [0.325, 7.219, 14.941], [0.201, 2.496, 19.007], [3.628, 9.253, 20.434], [3.975, 6.776, 16.437], [2.218, 6.709, 18.566], [7.314, 6.167, 20.817], [2.162, 9.505, 18.149], [0.355, 5.248, 24.497], [2.107, 3.953, 24.123], [5.845, 4.184, 17.17], [3.947, 6.517, 20.922], [4.03, 1.199, 20.932], [7.356, 10.496, 24.499], [4.474, 9.537, 16.444], [3.546, 4.214, 20.035], [9.108, 5.207, 22.539], [8.814, 3.483, 19.648], [2.107, 10.456, 22.542], [5.607, 5.208, 22.541], [5.607, 2.483, 22.736], [5.598, 0.889, 18.868], [5.607, 3.954, 24.124], [7.356, 6.619, 23.023], [0.557, 2.794, 17.167], [7.55, 9.059, 20.13], [7.107, 2.649, 17.255], [2.107, 2.482, 22.734], [7.362, 1.055, 20.928], [3.856, 2.807, 24.55], [3.856, 1.367, 23.025], [5.444, 5.273, 20.425], [7.357, 8.055, 24.551], [2.105, 5.207, 22.54], [2.106, 9.203, 24.124], [9.084, 0.942, 18.781], [4.128, 3.148, 17.364], [0.355, 6.618, 23.022], [5.607, 9.204, 24.125], [0.355, 1.368, 23.024], [2.106, 7.734, 22.732], [3.856, 10.497, 24.5], [2.151, 1.587, 19.075], [0.237, 9.188, 20.022], [2.122, 5.738, 20.255], [0.352, 6.505, 20.963], [7.355, 1.368, 23.025], [3.856, 6.619, 23.023], [5.462, 10.029, 20.386], [2.59, 0.938, 16.406], [6.232, 4.81, 15.464], [7.686, 8.326, 17.061], [3.267, 5.877, 12.209], [0.024, 8.1, 17.438], [5.91, 3.423, 19.718], [2.635, 1.628, 14.109], [6.717, 0.128, 16.238], [2.052, 5.014, 16.384], [6.037, 5.792, 18.486], [2.265, 4.354, 13.919], [9.174, 3.031, 14.131], [9.03, 6.475, 18.778], [6.404, 7.802, 10.375], [6.067, 7.15, 14.957]]}, "structure_after_r2SCAN": {"cell_angstrom": [10.5, 10.5, 30.0], "elements": "O Si Si O O O Si O O O O Si O Si Si O Si Si O O O Si Si O O O O O O O O O Si O O O Si Si O O O Si O O O O Si O Si O Si O O O O Si O O Si Si O O Si Si O O Si O Si O O O Hf O O Hf O O Hf O O O Hf Hf Hf O O Hf O O Hf O O Hf O O O Hf O O O O O O Hf Hf O O O O O O O O O O O Hf Hf O O O O O O Hf Hf O O Hf O O Hf Hf Hf O O O O Hf O Hf Hf Hf Ba O O Ba Ba O O Ba Ba O O Rb O Rb Ba", "tags": "110111100111101011111011101101111001010000000011000001100111110010010000122122112221122122111222111111122111211212221221112122122211222221111221111111111111111", "positions_angstrom": [[1.517, 2.429, 9.628], [1.544, 7.801, 9.524], [0.545, 3.571, 9.049], [2.06, 0.444, 11.29], [0.044, 4.57, 10.214], [1.161, 2.669, 12.212], [5.272, 2.45, 11.932], [4.433, 6.752, 5.462], [5.133, 9.379, 5.958], [8.551, 9.645, 10.943], [4.843, 5.527, 9.707], [9.858, 5.903, 10.941], [8.59, 0.312, 13.535], [8.955, 9.348, 7.098], [5.337, 10.061, 12.253], [5.259, 4.156, 5.518], [0.181, 7.649, 13.296], [8.333, 9.59, 12.601], [1.236, 8.851, 12.775], [5.258, 2.099, 10.312], [8.687, 5.096, 12.001], [8.358, 6.497, 8.352], [2.391, 9.492, 11.876], [6.566, 3.282, 12.418], [6.09, 5.854, 12.286], [4.256, 7.725, 7.899], [8.59, 6.41, 9.934], [0.299, 6.362, 12.275], [6.817, 6.023, 8.276], [3.844, 3.179, 12.187], [9.122, 8.225, 13.085], [6.641, 9.202, 12.757], [5.909, 0.801, 9.585], [9.848, 2.943, 8.074], [9.446, 10.3, 8.312], [3.897, 9.344, 12.572], [4.066, 5.213, 5.896], [2.505, 2.823, 13.204], [5.896, 3.523, 7.928], [5.955, 1.586, 6.002], [10.474, 4.151, 5.785], [6.244, 3.152, 6.382], [1.408, 8.662, 8.135], [2.59, 8.597, 5.894], [10.284, 9.016, 6.173], [8.441, 7.936, 7.672], [7.116, 4.72, 11.798], [10.036, 1.178, 10.586], [6.064, 0.06, 6.616], [7.864, 3.404, 6.196], [1.165, 8.214, 6.602], [2.559, 4.74, 5.448], [1.379, 4.453, 7.951], [7.513, 1.028, 9.524], [5.377, 1.065, 12.795], [1.242, 4.994, 6.4], [0.971, 6.608, 6.431], [2.48, 6.452, 9.426], [1.046, 1.65, 10.973], [8.931, 0.281, 9.814], [5.457, 10.124, 10.622], [7.018, 4.26, 10.203], [9.262, 3.897, 6.86], [3.867, 6.323, 8.689], [2.534, 8.59, 10.544], [5.434, 0.229, 8.116], [4.122, 8.143, 6.301], [0.175, 7.281, 10.063], [6.134, 4.733, 8.989], [9.126, 5.378, 7.502], [7.634, 10.082, 6.459], [3.843, 5.244, 7.495], [2.87, 9.877, 19.839], [6.506, 7.33, 22.409], [6.505, 10.053, 22.216], [10.041, 9.879, 20.171], [10.005, 7.329, 22.408], [8.257, 4.843, 24.17], [8.114, 7.136, 18.48], [1.183, 0.794, 20.535], [10.008, 10.052, 22.216], [1.255, 2.402, 24.22], [10.006, 3.55, 23.797], [8.299, 1.752, 18.874], [4.937, 2.012, 19.004], [4.755, 4.844, 24.17], [10.004, 2.079, 22.408], [4.595, 7.806, 17.497], [4.755, 7.652, 24.222], [8.255, 2.402, 24.226], [10.198, 4.946, 20.007], [1.605, 3.963, 19.288], [6.288, 8.064, 18.594], [10.007, 8.799, 23.799], [1.256, 7.651, 24.222], [1.256, 10.094, 24.173], [0.632, 7.268, 14.747], [1.076, 2.079, 18.738], [4.524, 8.859, 20.123], [4.776, 6.299, 16.201], [3.08, 6.379, 18.32], [8.21, 5.772, 20.492], [3.045, 9.149, 17.858], [1.254, 4.844, 24.17], [3.006, 3.549, 23.797], [6.71, 3.838, 16.838], [4.847, 6.108, 20.599], [4.925, 0.804, 20.598], [8.255, 10.092, 24.173], [5.269, 9.053, 16.078], [4.431, 3.838, 19.616], [10.007, 4.803, 22.213], [9.719, 3.078, 19.374], [3.006, 10.052, 22.216], [6.506, 4.804, 22.214], [6.506, 2.078, 22.41], [6.495, 0.501, 18.53], [6.506, 3.55, 23.797], [8.255, 6.214, 22.697], [1.385, 2.282, 16.89], [8.43, 8.659, 19.836], [8.004, 2.34, 16.947], [3.006, 2.078, 22.408], [8.248, 0.668, 20.598], [4.756, 2.402, 24.223], [4.755, 0.963, 22.698], [6.337, 4.866, 20.109], [8.256, 7.651, 24.224], [3.005, 4.803, 22.214], [3.006, 8.799, 23.798], [9.95, 0.539, 18.465], [5.024, 2.709, 16.998], [1.255, 6.214, 22.696], [6.506, 8.8, 23.799], [1.254, 0.963, 22.697], [3.005, 7.33, 22.406], [4.756, 10.093, 24.174], [3.058, 1.209, 18.759], [1.132, 8.814, 19.756], [3.011, 5.343, 19.973], [1.233, 6.093, 20.638], [8.255, 0.964, 22.699], [4.755, 6.214, 22.696], [6.356, 9.638, 20.067], [3.421, 0.525, 16.078], [7.171, 4.497, 15.164], [8.555, 7.982, 16.808], [3.333, 5.882, 12.385], [0.849, 7.794, 17.216], [6.796, 3.022, 19.421], [2.744, 1.485, 13.965], [7.528, -0.241, 16.045], [2.886, 4.434, 16.477], [6.902, 5.41, 18.172], [2.353, 4.231, 13.955], [9.481, 3.023, 14.224], [9.888, 6.058, 18.438], [6.38, 7.756, 10.373], [6.8, 6.896, 14.734]]}, "run_times": ["melt and quench of 2 cells with the learned potential PET-MAD, 64 runs (159 atoms): 1,761 to 6,635 s each on 4 vCPUs (AMD EPYC, Intel Xeon).", "r²SCAN relaxation, 123 runs (159 atoms): 126 to 4,817 s each on 16 vCPUs (AMD EPYC, Intel Xeon).", "HSE06 single point, 4 runs (159 atoms): 655 to 1,001 s each on 16 vCPUs (Intel Xeon)."]}